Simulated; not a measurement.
{"formula": "FeTe", "space_group": "P2_1/m", "property": "the elastic constants, and the bulk, shear and Young's moduli", "method": {"name": "small strains, starting from the crystal as relaxed in vdW-DF2", "program": "VASP 6.6.1", "run_in": "vdW-DF2", "as_run": ["VASP strained the relaxed crystal, in vdW-DF2."], "by_quantity": ["bulk modulus: vdW-DF2, Hill's mean"], "in_general": "The cell is strained slightly along each independent direction, its atoms are relaxed, and the elastic constants are read from the stresses, in the ground state's own method and magnetic order. The moduli are Hill's means for a dense polycrystal at 0 K. They say how a perfect crystal gives at first, and nothing of when it yields or breaks. Our DFT code, VASP or ABINIT gives the forces and stresses, and our own scripts fit the constants to them. Outside our DFT code they also relax the atoms, and they correct VASP's stress for its cutoff.", "caveats": ["The ground state's runs didn't search the filling of the open d or f shell, so a state of lower energy, perhaps with a gap, may have been missed.", "Real crystals have extra Fe between the layers, as in Fe₁.₀₅Te. It is left out here."]}, "notes": ["VASP strained the relaxed crystal, in vdW-DF2."], "structure": {"cell": {"a": 4.023, "b": 3.92, "c": 6.818, "beta": 92.65}, "sites": [["Fe", "2e", 0.2229, 0.25, 0.0069], ["Te", "2e", 0.7351, 0.25, 0.2622]], "relaxed_in": "vdW-DF2", "starting_structure": "a calculated one from the Materials Project"}, "values": {"bulk_modulus_in_GPa": 19, "shear_modulus_in_GPa": 12, "Young's_modulus_in_GPa": 30}, "notes_on_the_results": {"notes": ["Elastic constants in GPa (atoms relaxed under strains of about 2%, x along a and y in the plane of a and b): C₁₁ = 52.6, C₁₂ = 5.7, C₁₃ = 10.2, C₂₂ = 46.9, C₂₃ = 9.9, C₃₃ = 23.9, C₄₄ = 7.2, C₅₅ = 7.8, C₆₆ = 19.0, C₁₅ = 1.0, C₂₅ = 0.2, C₃₅ = −0.2, C₄₆ = −0.6.", "A polycrystal, by Hill's mean: bulk modulus 18.6 GPa, shear modulus 12.0 GPa, Young's modulus 29.6 GPa, Poisson's ratio 0.23."]}, "run_times": {"this_calculation": ["The learned potential PET-OMat, finite-difference Hessian to precondition DFT's relaxation, 9 runs (8 atoms): 13 to 14 s each on 4 vCPUs (AMD EPYC), summing to 2.0 min.", "VASP, vdW-DF2 relaxation in a fixed cell for the elastic constants, 9 runs (8 atoms, 1,530 k-points, spin-polarised): from 92 min (4 steps) to 5.7 h (6 steps) on 16 vCPUs, summing to 30 h.", "Together these used 485 vCPU-hours."]}}